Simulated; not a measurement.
{"fragment": "BH3", "formula": "BH3", "covered_by": "Cl*, 8 in the cell, or 7.8 a nm²", "face": "Ir(111)", "about": "Part of a network of reactions for the thermal atomic layer deposition of Ir on itself. The slab was cut from the crystal at rev-vdW-DF2's lattice (a = 3.859 Å), and is 11.1 Å thick, with its lowest 67% of atoms held. In rev-vdW-DF2's tests of this slab with Cl, CO and an adatom, a finer k-mesh than the energies' moved an energy of adsorption by up to 0.02 eV (1.0%), a wider cell (where the site was the same) by 0.05 eV (2.3%), and more held layers by 0.06 eV (2.9%), where the percentages are of those energies' mean size.", "method": "Plane-wave PAW DFT in our DFT code. rev-vdW-DF2 made the structures and vibrations, from starts that learned potentials proposed, and r²SCAN+rVV10, optB88-vdW and RPBE are single points on those structures. optB88-vdW is close kin to rev-vdW-DF2, so their agreement shows little. RPBE has no dispersion, so it binds large fragments too weakly, to the slab and to each other. A star marks what is adsorbed. Energies are electronic, with no zero-point energy unless they say so. PET-MAD ran with D3 dispersion. The slab is Ir96, with its lowest 64 atoms held, in a cell of 1.03 nm² by 27.5 Å, with a dipole correction. Its k-mesh is 2×2 shifted for structures and 3×3 shifted for energies, which are extrapolated from a Gaussian smearing of 0.2 eV. Each energy had a search for lower electronic states. rev-vdW-DF2's also tested for a magnet, and the other methods have spin only where it found one. In a bond or a structure the slab's atoms are marked (s) and the layer's (l), and z is from the slab's highest atom under the layer alone. Atoms count as bonded within 1.22 times the sum of their covalent radii plus 0.1 Å, and hollows of different stacking aren't told apart. Wavenumbers are with the slab held still, so by the reduced mass the stretch of a bond to one of its atoms is too low, by up to about half where that atom is much the lighter. The layer is held still too, so the stretch of a heavy atom's bond to one of its light atoms can be several times too low. The layer's copies are spectators, and whatever the equation names is added to them. Every structure has that same count, which stay whole on the slab but are arranged anew, and its energy is taken against the layer alone, as its own search arranged it, which needn't be the lowest way. What is added can squeeze the spectators into the rest of a small cell, which can cost more than on a wide face at this coverage. Only a metal atom that is added, bare or in a complex, may bond to spectators, and not if one of its ligands is their like. Any other bond to one counts as another species, and so as another step. Whether such a layer would form, or last at a process's temperature, isn't tested here.", "the_layer_alone_in_rev-vdW-DF2": {"copies_by_their_bonds": {"Cl to 1 Ir": 4, "Cl to 3 Ir": 4}}, "known_errors": ["Against 9 binding energies of H, O and small molecules on Ru, Rh and Ir, derived from measurements, the mean absolute error was 0.33 eV (29% of the mean size) in rev-vdW-DF2, 0.49 (43%) in r²SCAN+rVV10, 0.33 (29%) in optB88-vdW and 0.29 (25%) in RPBE. In rev-vdW-DF2, all of them were too strong. RPBE's error is mostly that of NH₃ and two alkanes, which it binds too weakly or not at all. In rev-vdW-DF2, 7 differences between them of over 0.2 eV (0.61 on average) were 25% off, and 100% had the right sign. So rev-vdW-DF2 missed our pass mark (0.2 eV and 25%, with differences under 50% off and 85% right in sign). Trends between faces are barely tested. No measured case had a halogen, a precursor or a large ligand, or was on Mo or a compound.", "That check is of clean faces. Among spectators only two values were checked, water's binding among O on Ru and CO's barrier to burning among O on Rh (with 0.44 of a layer, against the measured 0.5), and the mean absolute error was 0.18 eV (20% of the mean size) in rev-vdW-DF2, 0.33 (37%) in r²SCAN+rVV10, 0.18 (21%) in optB88-vdW and 0.27 (30%) in RPBE. These are too few for a pass.", "A lower arrangement may exist. A fragment that is no step's reactant has seldom had such a start.", "Of 161 random states and tops on covered faces, a search twice as long from another seed found one lower by over 0.1 eV for 29 (18%), by 1.12 eV at most, and only a higher one for 25. It found one for 1 of the 2 that had none.", "In 14 random cases with no spin in the narrower cells, VASP's r²SCAN+rVV10 gave the saddles' heights over their two ends within 0.008 eV of this program's on average (1.0% of their mean size), and 0.04 eV at worst."], "search": "The learned potential PET-MAD relaxed 72 starts, and then 32 changes to the lowest. Some were set aside, as it bonded to a spectator (19 starts); it broke up (14 starts). Another learned potential relaxed the lowest again. DFT relaxed 4 of the proposed structures.", "reaction": "BH3(g) → BH3*", "its_energy_eV": {"covered": {"rev-vdW-DF2": -1.84, "r²SCAN+rVV10": -2.07, "optB88-vdW": -1.64, "RPBE": -1.07, "range": "1.00 eV, 60% of their mean size (0.43 eV without RPBE)", "signs": "agree"}, "clean": {"rev-vdW-DF2": -2.78, "r²SCAN+rVV10": -3.21, "optB88-vdW": -2.49, "RPBE": -2.15}}, "rise_from_the_clean_face_eV": {"rev-vdW-DF2": 0.95, "r²SCAN+rVV10": 1.15, "optB88-vdW": 0.85, "RPBE": 1.09, "range": "0.30 eV, 30% of their mean size (0.30 eV without RPBE)", "signs": "agree"}, "in_rev-vdW-DF2": {"bonded": "B to 3 Ir; H to 1 Ir (×2)", "bonded_on_the_clean_face": "B to 3 Ir; H to 1 Ir (×3)", "bonds_to_the_slab_Å": {"B1–Ir(s)": [2.16, 2.17, 2.2], "H3–Ir(s)": [1.66], "H4–Ir(s)": [1.66]}, "own_bonds_Å": {"B1–H2": 1.2, "B1–H3": 1.52, "B1–H4": 1.49}, "bader_charge_e": 0.23, "bader_charges_e": {"B1": 0.97, "H2": -0.5, "H3": -0.11, "H4": -0.13}, "work_function_eV": {"the_layer_alone": 6.01, "with_it": 5.96}, "wavenumbers_cm-1": "309 358 494 522 579 658 666 861 949 1908 1952 2540", "to_the_nearest_spectators_Å": ["H4–Cl(l) 2.65", "H3–Cl(l) 2.79", "B1–Cl(l) 3.09"], "structure_Å": "B1 0.00 0.00 1.53; H2 0.17 0.10 2.71; H3 -0.09 -1.51 1.65; H4 -1.30 0.72 1.63; Ir(s) 0.04 -1.53 0.00; Ir(s) -1.32 0.83 -0.02; Ir(s) 1.42 0.82 0.12; Cl(l) -2.49 2.99 2.32; Cl(l) 1.57 -3.66 2.31; Cl(l) 2.18 2.12 2.04"}, "run_times": ["a search for a fragment's layers with the learned potential PET-MAD (112 atoms): 2,053 s on 16 vCPUs (AMD EPYC).", "anneals by molecular dynamics, and relaxations with a learned potential, and not DFT (104 atoms): 101 s on one shared H100.", "relaxations with a learned potential, and not DFT, 2 runs (104 to 108 atoms): 1 s each on one shared H100.", "rev-vdW-DF2 relaxation of a slab in our DFT code, 9 runs (104 to 108 atoms): 65 to 266 s each on 16 vCPUs (AMD EPYC, Intel Xeon).", "rev-vdW-DF2 single point on a slab in our DFT code, with a search for lower electronic states, 3 runs (104 to 108 atoms): 75 to 458 s each on 16 vCPUs (AMD EPYC).", "a search for a fragment's poses with the learned potential PET-MAD (100 atoms): 188 s on 16 vCPUs (AMD EPYC).", "a search for a fragment's poses among spectators with the learned potential PET-MAD (108 atoms): 465 s on 16 vCPUs (Intel Xeon).", "r²SCAN+rVV10 single point on a slab in our DFT code, with a search for lower electronic states, 2 runs (104 to 108 atoms): 242 to 350 s each on 16 vCPUs (AMD EPYC, Intel Xeon).", "optB88-vdW single point on a slab in our DFT code, with a search for lower electronic states, 2 runs (104 to 108 atoms): 56 to 117 s each on 16 vCPUs (AMD EPYC, Intel Xeon).", "RPBE single point on a slab in our DFT code, with a search for lower electronic states, 2 runs (104 to 108 atoms): 56 to 60 s each on 16 vCPUs (AMD EPYC).", "rev-vdW-DF2 force constants of an adsorbate by finite differences in our DFT code (108 atoms): 1,865 s on 16 vCPUs (Intel Xeon)."]}